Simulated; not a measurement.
{"formula": "MgTa4Rh5", "space_group": "P4/mmm", "property": "orbital make-up of the electronic states", "method": {"name": "r²SCAN, with Löwdin's projections of the states", "program": "our DFT code", "known_error": "In our tests on 61 crystals, our DFT code and VASP agreed within 0.05 eV on a centre and 1 point on a share nine times in ten, but another choice of orbitals often changes a share by 10 to 60% of itself, and typically moves a centre by 0.1 eV, or by 0.3 for an early metal's d and 0.7 for a metal's p."}, "notes": ["Our DFT code projects the states on free atoms' orbitals, made orthogonal by Löwdin's method, and our own script averages over energy, so counts and shares are approximate.", "A shell's centre is the mean energy of the middle 80% of its filled states, over all its element's atoms, and its marks are the means around their 10% and 90% points. Its count includes its share of the bonds, so a formally empty shell has one too.", "Energies are from the Fermi level, and states are counted down to −12 eV, or −17 for Ta 5d. A shell may have gaps between its marks, so its centre is a mean and needn't be a level. Weight in a distant band can pull a mark far out, and the centre too.", "Densities of states are of both spins, and are converged to about 5%, except beside narrow peaks and in dips. Those at the Fermi level are averaged over about 0.1 eV, so beside a steep edge they take in its tail.", "The rest of the states lies in shells that aren't named, such as most elements' outer s, or in no orbital, as between the atoms. Most metals' empty p shells aren't projected on, so their neighbours' counts and shares take in part of that weight.", "These states are calculated without spin–orbit coupling, which would split Ta 5d."], "structure": {"cell": {"a": 2.91, "c": 18.323}, "sites": [["Mg", "1a", 0, 0, 0], ["Ta", "2g", 0, 0, 0.1918], ["Ta", "2g", 0, 0, 0.3976], ["Rh", "1d", 0.5, 0.5, 0.5], ["Rh", "2h", 0.5, 0.5, 0.0975], ["Rh", "2h", 0.5, 0.5, 0.2947]], "relaxed_in": "r²SCAN", "starting_structure": "a calculated one from the Alexandria database"}, "values": {"filled_shells": {"Ta 5d": {"electrons_per_atom": 3.8, "centre_eV": -2.82, "lower_mark_eV": -5.2, "upper_mark_eV": -0.4}, "Rh 4d": {"electrons_per_atom": 8.3, "centre_eV": -3.12, "lower_mark_eV": -4.9, "upper_mark_eV": -1.3}}, "states_at_the_fermi_level_per_eV_per_atom": 0.78, "mean_states_per_eV_per_atom_in_ranges_from_the_fermi_level": {"−1.5 to 0 eV": 0.75, "−0.3 to 0 eV": 0.76, "0 to 0.3 eV": 0.76, "0 to 1.5 eV": 0.64}, "shares_at_the_fermi_level_percent": {"Ta 5d": 56, "Rh 4d": 30, "the rest": 13}, "states_at_the_fermi_level_per_eV_per_atom_of_its_element": {"Ta 5d": 1.1, "Rh 4d": 0.47}}, "ground_state": {"method": "r²SCAN", "program": "our DFT code", "energy_above_hull_meV_per_atom": 52, "magnetic_order": "none"}, "notes_on_the_results": {"notes": ["Within 1.5 eV of the Fermi level the density of states, per eV and atom and averaged over about 0.1 eV, is highest (0.82) at −1.45 eV. Within 1.5 eV of the Fermi level it is lowest (0.52) at +1.15 eV."]}, "run_times": {"this_property": ["Our DFT code, r²SCAN single point with density of states (10 atoms, 432 k-points, 1,936-point k-mesh for the density of states): 15 s on 16 vCPUs (AMD EPYC)."]}}